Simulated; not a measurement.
{"formula": "KGdHgS3", "space_group": "Cmcm", "property": "relaxed structure and formation energy", "method": {"name": "r²SCAN+rVV10", "program": "dft"}, "notes": ["A learned potential took the relaxation's first steps, and DFT finished it. No distortion of lower symmetry was looked for, except any that an order of spins or orbitals brings, so the crystal may be unstable against one.", "The values with spin–orbit coupling rest on a further run, with no atom moved and the spins started along c. All the others leave it out.", "The hull is built from a list of measured and predicted phases of these elements, in the same method. Most of those were relaxed by a learned potential and then loosely by DFT, which in a few left the potential's cell as it was.", "A label such as S1 counts that element's sites, in the structure's order.", "Our list of phases has no other structure of this formula, so none was compared.", "Its gap is called direct or indirect in the zone of the magnetic cell, which is twice as large as the crystal's primitive cell and folds its bands.", "The gap in r²SCAN+rVV10 is typically 20 to 30% too narrow, by our tests.", "r²SCAN+rVV10 can choose the wrong magnetic order, or give one to a crystal that really has none."], "values": {"formation_energy_eV_per_atom": -1.463, "energy_above_hull_meV_per_atom": 58, "cohesive_energy_eV_per_atom": 3.99, "band_gap_eV": 2.18, "gap_is_direct": true, "least_direct_gap_eV": 2.18, "density_g_per_cm3": 5.3, "volume_Å3_per_atom": 25.74, "magnetic_order": "antiferromagnetic", "kind_of_order_is_decided_in_this_method": true, "net_moment_μB_per_formula_unit": 0.0, "formation_energy_with_spin_orbit_eV_per_atom": -1.472, "band_gap_with_spin_orbit_eV": 2.16, "dimensions_of_bonding": 3, "is_polar": false, "nearest_neighbours_Å": {"Hg–S": 2.46, "Gd–S": 2.8, "K–S": 3.18}, "neighbours": {"K": "8 S (2 at 3.18, 2 at 3.49 and 4 at 3.52 Å)", "Gd": "6 S (4 at 2.80 and 2 at 2.83 Å) [GdS₆ octahedron, angles 86 to 94°]", "Hg": "4 S (2 at 2.46 and 2 at 2.65 Å) [HgS₄ tetrahedron, angles 102 to 127°]", "S1": "2 Hg at 2.65 Å, 2 Gd at 2.83 Å and 2 K at 3.18 Å", "S2": "1 Hg at 2.46 Å, 2 Gd at 2.80 Å and 3 K (1 at 3.49 and 2 at 3.52 Å)"}, "shortest_distances_of_other_pairs_Å": {"Gd–Hg": 3.45, "K–Hg": 3.58}, "lowest_mixture_of_other_formulas": [{"formula": "KGdS2", "space_group": "R-3m", "share_of_atoms": 0.667, "formation_energy_eV_per_atom": -2.161, "structure_is_from": "the Materials Project"}, {"formula": "HgS", "space_group": "P3_221", "share_of_atoms": 0.333, "formation_energy_eV_per_atom": -0.242, "structure_is_from": "the Materials Project"}], "energy_above_that_mixture_meV_per_atom": 58}, "structure": {"cell": {"a": 4.114, "b": 14.045, "c": 10.69}, "sites": [["K", "4c", 0, 0.2616, 0.25], ["Gd", "4a", 0, 0, 0], ["Hg", "4c", 0, 0.5526, 0.25], ["S", "4c", 0, 0.9342, 0.25], ["S", "8f", 0, 0.3688, 0.5445]], "relaxed_in": "r²SCAN+rVV10", "before_relaxation": {"source": "a calculated one from the Alexandria database", "space_group": "Cmcm", "cell": {"a": 4.169, "b": 14.547, "c": 10.815}, "sites": [["K", "4c", 0, 0.2656, 0.25], ["Gd", "4a", 0, 0, 0], ["Hg", "4c", 0, 0.5535, 0.25], ["S", "4c", 0, 0.9373, 0.25], ["S", "8f", 0, 0.3735, 0.5429]]}}, "notes_on_the_results": {"notes": ["Through its 6 S, Gd shares edges with 2 Gd and 4 Hg, and corners with 2 Gd (Gd–S–Gd 142°). Through its 4 S, Hg shares edges with 4 Gd, and corners with 2 Hg (Hg–S–Hg 102°). That count leaves out K.", "The formation energy is relative to bcc K, ferromagnetic hcp Gd, solid Hg and orthorhombic S₈."], "on_the_method": {"known_error": "On compounds with a large volume per atom in our tests, it missed measured formation enthalpies by 0.06 eV per atom and volumes by 1.7% on average. Its competing phases and elements may have used any of our builds. Put on one zero, their energies agreed within 0.13 meV per atom in nine of ten, but about one magnetic run in fifty ended in another state."}}, "run_times": {"relaxation_and_ground_state": ["The learned potential PET-OMat, first guess at the structure, which DFT may not use (12 atoms): 10 s on 4 vCPUs (Intel Xeon).", "r²SCAN+rVV10 single point, 3 runs (12 atoms, 48 k-points, spin-polarised): from 13 s (light settings) to 19 s on 4 vCPUs (Intel Xeon), summing to 45 s.", "r²SCAN+rVV10 single point, 10 runs (spin-polarised): from 5 s (12 atoms, 48 k-points, light settings) to 23 s (24 atoms, 72 k-points) on 16 vCPUs, summing to 1.9 min.", "r²SCAN+rVV10 relaxation (12 atoms, 48 k-points, spin-polarised, 7 steps): 12 s on 16 vCPUs (Intel Xeon).", "r²SCAN+rVV10 single point with band energies, 3 runs (24 atoms, spin-polarised): from 20 s (12 k-points, bands at 13 k-points) to 58 s (72 k-points, bands at 68 k-points) on 16 vCPUs (Intel Xeon), summing to 1.7 min.", "r²SCAN+rVV10+SOC single point with band energies (24 atoms, 12 k-points, bands at 13 k-points): 44 s on 16 vCPUs (Intel Xeon).", "Together these used 76 vCPU-minutes."]}}